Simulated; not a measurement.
{"series": "Ions by the loss of X from Ge(dmamp)X, in the gas", "what_changes": "the ligand X", "about": "These values are gathered from the members' own records, and the series may have further members that aren't given here. A pair of members is compared in the methods that have both. The methods disagree on it if two put it in opposite orders, each by more than any stated margin, and it's otherwise too close to tell if one is within that margin. Signs are counted likewise. A percentage is null where the mean size is within the margin. Agreement between methods doesn't show that they're right.", "quantities": [{"quantity": "the threshold at 0 K of dissociative attachment, with the electron on what is lost, in eV", "methods_and_checks": ["A threshold is the least energy that an electron has to bring for the parts at rest, with no barrier or resonance calculated, and a negative one means that the step gives out energy. Single points in PySCF, in a triple-zeta basis with diffuse functions (quadruple zeta for CCSD(T)), on ωB97X-D3(BJ) structures, with a shared spin–orbit shift and, unless the value is vertical, zero-point energy. A member may never have been made. Each ion has the lowest form that any start reached. Other isomers weren't searched for, and may lie lower. Thresholds of attachment aren't checked against measurements."], "members": [{"member": "e⁻ + GeF(dmamp) → Ge(dmamp) + F⁻ (X = F)", "ωB97M-V": 2.44, "PBE0-D3(BJ)": 2.32, "r²SCAN-D4": 2.41, "B2GP-PLYP-D3(BJ)": 2.37}, {"member": "e⁻ + Ge(NH2)(dmamp) → Ge(dmamp) + NH2⁻ (X = NH2, amido)", "ωB97M-V": 2.85, "PBE0-D3(BJ)": 2.83, "r²SCAN-D4": 2.79, "B2GP-PLYP-D3(BJ)": 2.84}, {"member": "e⁻ + Ge(OH)(dmamp) → Ge(dmamp) + OH⁻ (X = OH, hydroxo)", "ωB97M-V": 2.76, "PBE0-D3(BJ)": 2.69, "r²SCAN-D4": 2.71, "B2GP-PLYP-D3(BJ)": 2.71}, {"member": "e⁻ + Ge(dmamp)2 → Ge(dmamp) + dmamp⁻ (X = dmamp, 1-dimethylamino-2-methyl-2-propoxo)", "ωB97M-V": 2.26, "PBE0-D3(BJ)": 2.11, "r²SCAN-D4": 2.06, "B2GP-PLYP-D3(BJ)": 2.27}], "agreement": {"margin": 0.05, "all methods": {"on_each_member's_sign": {"agree": 4, "disagree": 0}, "on_each_pair's_order": {"agree": 6, "disagree": 0}}, "PBE0-D3(BJ) against ωB97M-V": {"on_each_member's_sign": {"agree": 4, "disagree": 0}, "on_each_pair's_order": {"agree": 6, "disagree": 0}, "mean_difference": -0.09, "mean_absolute_difference_as_percent_of_the_mean_size": 3.5, "mean_absolute_difference_in_changes_between_members_as_percent_of_their_mean_size": 21.1}, "r²SCAN-D4 against ωB97M-V": {"on_each_member's_sign": {"agree": 4, "disagree": 0}, "on_each_pair's_order": {"agree": 6, "disagree": 0}, "mean_difference": -0.085, "mean_absolute_difference_as_percent_of_the_mean_size": 3.3, "mean_absolute_difference_in_changes_between_members_as_percent_of_their_mean_size": 24.9}, "B2GP-PLYP-D3(BJ) against ωB97M-V": {"on_each_member's_sign": {"agree": 4, "disagree": 0}, "on_each_pair's_order": {"agree": 6, "disagree": 0}, "mean_difference": -0.03, "mean_absolute_difference_as_percent_of_the_mean_size": 1.4, "mean_absolute_difference_in_changes_between_members_as_percent_of_their_mean_size": 13.4}}}, {"quantity": "the threshold at 0 K of dissociative ionisation, in eV", "methods_and_checks": ["A threshold is the least energy that an electron has to bring for the parts at rest, with no barrier or resonance calculated, and a negative one means that the step gives out energy. Single points in PySCF, in a triple-zeta basis with diffuse functions (quadruple zeta for CCSD(T)), on ωB97X-D3(BJ) structures, with a shared spin–orbit shift and, unless the value is vertical, zero-point energy. A member may never have been made. Each ion has the lowest form that any start reached. Other isomers weren't searched for, and may lie lower. The check that follows covers only the members that are marked as within it. On 16 measured thresholds of dissociative ionisation (of halomethanes, three hydrides and three carbonyls), ωB97M-V is off by a mean of 0.25 eV (2.1%), which passes the limit of 3% that was set beforehand, as do its trends."], "members": [{"member": "e⁻ + GeF(dmamp) → Ge(dmamp)⁺ + F + 2 e⁻ (X = F)", "ωB97M-V": 10.89, "PBE0-D3(BJ)": 10.74, "r²SCAN-D4": 10.94, "B2GP-PLYP-D3(BJ)": 10.8}, {"member": "e⁻ + Ge(NH2)(dmamp) → Ge(dmamp)⁺ + NH2 + 2 e⁻ (X = NH2, amido)", "ωB97M-V": 8.64, "PBE0-D3(BJ)": 8.57, "r²SCAN-D4": 8.56, "B2GP-PLYP-D3(BJ)": 8.56}, {"member": "e⁻ + Ge(OH)(dmamp) → Ge(dmamp)⁺ + OH + 2 e⁻ (X = OH, hydroxo)", "ωB97M-V": 9.58, "PBE0-D3(BJ)": 9.46, "r²SCAN-D4": 9.56, "B2GP-PLYP-D3(BJ)": 9.53}, {"member": "e⁻ + Ge(dmamp)2 → Ge(dmamp)⁺ + dmamp + 2 e⁻ (X = dmamp, 1-dimethylamino-2-methyl-2-propoxo)", "ωB97M-V": 9.31, "PBE0-D3(BJ)": 9.04, "r²SCAN-D4": 8.98, "B2GP-PLYP-D3(BJ)": 9.38}], "agreement": {"margin": 0.05, "all methods": {"on_each_member's_sign": {"agree": 4, "disagree": 0}, "on_each_pair's_order": {"agree": 6, "disagree": 0}}, "PBE0-D3(BJ) against ωB97M-V": {"on_each_member's_sign": {"agree": 4, "disagree": 0}, "on_each_pair's_order": {"agree": 6, "disagree": 0}, "mean_difference": -0.153, "mean_absolute_difference_as_percent_of_the_mean_size": 1.6, "mean_absolute_difference_in_changes_between_members_as_percent_of_their_mean_size": 9.0}, "r²SCAN-D4 against ωB97M-V": {"on_each_member's_sign": {"agree": 4, "disagree": 0}, "on_each_pair's_order": {"agree": 6, "disagree": 0}, "mean_difference": -0.095, "mean_absolute_difference_as_percent_of_the_mean_size": 1.2, "mean_absolute_difference_in_changes_between_members_as_percent_of_their_mean_size": 17.1}, "B2GP-PLYP-D3(BJ) against ωB97M-V": {"on_each_member's_sign": {"agree": 4, "disagree": 0}, "on_each_pair's_order": {"agree": 6, "disagree": 0}, "mean_difference": -0.0375, "mean_absolute_difference_as_percent_of_the_mean_size": 0.8, "mean_absolute_difference_in_changes_between_members_as_percent_of_their_mean_size": 7.3}}}, {"quantity": "the threshold at 0 K of dissociative attachment, with the electron on what remains, in eV", "methods_and_checks": ["A threshold is the least energy that an electron has to bring for the parts at rest, with no barrier or resonance calculated, and a negative one means that the step gives out energy. Single points in PySCF, in a triple-zeta basis with diffuse functions (quadruple zeta for CCSD(T)), on ωB97X-D3(BJ) structures, with a shared spin–orbit shift and, unless the value is vertical, zero-point energy. A member may never have been made. Each ion has the lowest form that any start reached. Other isomers weren't searched for, and may lie lower. Thresholds of attachment aren't checked against measurements."], "members": [{"member": "e⁻ + GeF(dmamp) → Ge(dmamp)⁻ (rearranged) + F (X = F)", "note": "Ge(dmamp)⁻ has 1 stretched or broken Ge–N bond (4.86 Å). So this value isn't comparable with an intact ion's.", "ωB97M-V": 5.65, "PBE0-D3(BJ)": 5.37, "r²SCAN-D4": 5.43, "B2GP-PLYP-D3(BJ)": 5.66}, {"member": "e⁻ + Ge(NH2)(dmamp) → Ge(dmamp)⁻ (rearranged) + NH2 (X = NH2, amido)", "note": "Ge(dmamp)⁻ has 1 stretched or broken Ge–N bond (4.86 Å). So this value isn't comparable with an intact ion's.", "ωB97M-V": 3.39, "PBE0-D3(BJ)": 3.2, "r²SCAN-D4": 3.06, "B2GP-PLYP-D3(BJ)": 3.42}, {"member": "e⁻ + Ge(OH)(dmamp) → Ge(dmamp)⁻ (rearranged) + OH (X = OH, hydroxo)", "note": "Ge(dmamp)⁻ has 1 stretched or broken Ge–N bond (4.86 Å). So this value isn't comparable with an intact ion's.", "ωB97M-V": 4.34, "PBE0-D3(BJ)": 4.09, "r²SCAN-D4": 4.06, "B2GP-PLYP-D3(BJ)": 4.39}, {"member": "e⁻ + Ge(dmamp)2 → Ge(dmamp)⁻ (rearranged) + dmamp (X = dmamp, 1-dimethylamino-2-methyl-2-propoxo)", "note": "Ge(dmamp)⁻ has 1 stretched or broken Ge–N bond (4.86 Å). So this value isn't comparable with an intact ion's.", "ωB97M-V": 4.06, "PBE0-D3(BJ)": 3.67, "r²SCAN-D4": 3.48, "B2GP-PLYP-D3(BJ)": 4.25}], "agreement": {"margin": 0.05, "all methods": {"on_each_member's_sign": {"agree": 4, "disagree": 0}, "on_each_pair's_order": {"agree": 6, "disagree": 0}}, "PBE0-D3(BJ) against ωB97M-V": {"on_each_member's_sign": {"agree": 4, "disagree": 0}, "on_each_pair's_order": {"agree": 6, "disagree": 0}, "mean_difference": -0.277, "mean_absolute_difference_as_percent_of_the_mean_size": 6.4, "mean_absolute_difference_in_changes_between_members_as_percent_of_their_mean_size": 8.9}, "r²SCAN-D4 against ωB97M-V": {"on_each_member's_sign": {"agree": 4, "disagree": 0}, "on_each_pair's_order": {"agree": 6, "disagree": 0}, "mean_difference": -0.353, "mean_absolute_difference_as_percent_of_the_mean_size": 8.1, "mean_absolute_difference_in_changes_between_members_as_percent_of_their_mean_size": 16.0}, "B2GP-PLYP-D3(BJ) against ωB97M-V": {"on_each_member's_sign": {"agree": 4, "disagree": 0}, "on_each_pair's_order": {"agree": 6, "disagree": 0}, "mean_difference": 0.07, "mean_absolute_difference_as_percent_of_the_mean_size": 1.6, "mean_absolute_difference_in_changes_between_members_as_percent_of_their_mean_size": 7.9}}}]}